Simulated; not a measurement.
{"formula": "RbTl3Cl4", "space_group": "Cmmm", "property": "orbital make-up of the electronic states", "method": {"name": "r²SCAN+rVV10, with Löwdin's projections of the states", "program": "our DFT code", "known_error": "In our tests on 61 crystals, our DFT code and VASP agreed within 0.05 eV on a centre and 1 point on a share nine times in ten, but another choice of orbitals often changes a share by 10 to 60% of itself, and typically moves a centre by 0.1 eV, or by 0.3 for an early metal's d and 0.7 for a metal's p."}, "notes": ["Our DFT code projects the states on free atoms' orbitals, made orthogonal by Löwdin's method, and our own script averages over energy, so counts and shares are approximate.", "A shell's centre is the mean energy of the middle 80% of its filled states, over all its element's atoms, and its marks are the means around their 10% and 90% points. Its count includes its share of the bonds, so a formally empty shell has one too.", "Energies are from the valence-band top, and states are counted down to −17 eV. A shell may have gaps between its marks, so its centre is a mean and needn't be a level. Weight in a distant band can pull a mark far out, and the centre too.", "The shares of the highest filled and the lowest empty state are means over any states that are degenerate with them. Those within 0.3 eV can differ, since a flatter band nearby can outweigh that state.", "The rest of the states lies in shells that aren't named, such as most elements' outer s, or in no orbital, as between the atoms. Most metals' empty p shells aren't projected on, so their neighbours' counts and shares take in part of that weight.", "These states are calculated without spin–orbit coupling, which would split Rb 4p and Tl 6p.", "The remaining notes are on the crystal's structure and ground state.", "Without spin–orbit coupling, the gap in r²SCAN+rVV10 of a halide of Tl or Pb is typically about 10% too narrow.", "With spin–orbit coupling a gap in r²SCAN+rVV10 is usually too narrow, so it needn't be nearer the real one than the gap without."], "structure": {"cell": {"a": 9.059, "b": 12.809, "c": 4.532}, "sites": [["Rb", "2a", 0, 0, 0], ["Tl", "2b", 0.5, 0, 0], ["Tl", "4f", 0.25, 0.25, 0.5], ["Cl", "4h", 0.2524, 0, 0.5], ["Cl", "4i", 0, 0.2509, 0]], "relaxed_in": "r²SCAN+rVV10", "starting_structure": "a calculated one from the Alexandria database"}, "values": {"filled_shells": {"Rb 4p": {"electrons_per_atom": 6.0, "centre_eV": -9.68, "lower_mark_eV": -9.7, "upper_mark_eV": -9.6}, "Tl 6s": {"electrons_per_atom": 1.9, "centre_eV": -3.57, "lower_mark_eV": -4.9, "upper_mark_eV": -0.7}, "Tl 6p": {"electrons_per_atom": 0.7, "centre_eV": null, "lower_mark_eV": null, "upper_mark_eV": -1.8}, "Cl 3p": {"electrons_per_atom": 5.5, "centre_eV": -2.13, "lower_mark_eV": -3.6, "upper_mark_eV": -1.0}}, "shares_within_0.3_eV_of_the_valence_band_top_percent": {"Cl 3p": 60, "Tl 6s": 37, "Tl 6p": 2, "the rest": 1}, "shares_within_0.3_eV_of_the_conduction_band_bottom_percent": {"Tl 6p": 82, "Cl 3p": 3, "Tl 6s": 1, "the rest": 14}, "shares_of_the_highest_filled_state_percent": {"Cl 3p": 61, "Tl 6s": 38, "the rest": 1}, "shares_of_the_lowest_empty_state_percent": {"Tl 6p": 85, "Cl 3p": 1, "the rest": 14}}, "ground_state": {"method": "r²SCAN+rVV10", "program": "our DFT code", "energy_above_hull_meV_per_atom": 31, "magnetic_order": "none"}, "notes_on_the_results": {"notes": ["Part of Tl 6p lies far down, among the s bands, which pull its lower mark down to −14.4 eV, and can pull its centre too, which comes out at −4.63 eV, so neither is given as a value.", "The highest energy at which Rb 4p holds most of the states is −9.58 eV, and the next band begins 4.35 eV above that."]}, "run_times": {"this_property": ["Our DFT code, r²SCAN+rVV10 single point with density of states (8 atoms, 96 k-points, 768-point k-mesh for the density of states): 25 s on 16 vCPUs (Intel Xeon)."]}}